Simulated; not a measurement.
{"formula": "K4ZnU3N8", "space_group": "R-3m", "property": "spin–orbit splittings at the band edges", "method": {"name": "r²SCAN with spin–orbit coupling", "program": "dft", "known_error": "In our tests on 11 semiconductors with no atom heavier than tellurium, r²SCAN's split-off energies were typically 5% under the measured ones (in Carrier and Wei, arXiv:cond-mat/0403409), while its gaps are usually too narrow, and its spin splittings have had only one test against measurement (Sakano et al., arXiv:1205.3005)."}, "notes": ["The bands, and so the gap, were made self-consistent with spin–orbit coupling, with no atom moved.", "The crystal has an inversion, which with time reversal keeps every level twofold, so no band's spins are split.", "Coordinates of k are in the reciprocal axes of the conventional cell.", "The remaining notes are on the crystal's structure and ground state.", "In our tests against measurement, r²SCAN bound U₂N₃ too strongly, by 0.12 to 0.15 eV per atom, though it had UN's formation energy right.", "The gap in r²SCAN is typically 20 to 30% too narrow, by our tests.", "With spin–orbit coupling a gap in r²SCAN is usually too narrow, so it needn't be nearer the real one than the gap without."], "structure": {"cell": {"a": 6.895, "c": 18.954}, "sites": [["K", "3a", 0, 0, 0], ["K", "9e", 0.5, 0, 0], ["Zn", "3b", 0, 0, 0.5], ["U", "9d", 0.5, 0, 0.5], ["N", "6c", 0, 0, 0.2219], ["N", "18h", 0.1526, 0.8474, 0.112]], "relaxed_in": "r²SCAN", "starting_structure": "a calculated one from the Alexandria database"}, "values": {"r²SCAN_gap_without_the_coupling_eV": 1.18, "r²SCAN_gap_with_the_coupling_eV": 0.99, "valence_top_at": "zone-boundary point k = (0.5, 0, 0.5)", "conduction_bottom_at": "zone-boundary point k = (0, 0, 1.5)", "valence_spin_splitting_meV": 0, "valence_spin_splitting_coefficient_α_eV_Å": 0, "conduction_spin_splitting_meV": 0, "conduction_spin_splitting_coefficient_α_eV_Å": 0}, "ground_state": {"method": "r²SCAN", "program": "dft", "energy_above_hull_meV_per_atom": 69, "magnetic_order": "none"}, "notes_on_the_results": {"notes": ["Without the coupling, neither edge is a threefold level that lies clear of the other bands, so no split-off energy is given."]}, "run_times": {"this_property": ["r²SCAN+SOC single point with band energies (16 atoms, 50 k-points, with a search for the band edges over many further k-points): 17 s on 16 vCPUs (Intel Xeon)."]}}